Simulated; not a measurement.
{"formula": "NaNO2", "space_group": "Imm2", "property": "the elastic constants, and the bulk, shear and Young's moduli", "method": {"name": "small strains, starting from the crystal as relaxed in r²SCAN+D4", "program": "our DFT code", "run_in": "r²SCAN+D4", "as_run": ["Our DFT code strained the relaxed crystal, in r²SCAN+D4."], "by_quantity": ["bulk modulus: r²SCAN+D4, Hill's mean"], "in_general": "The cell is strained slightly along each independent direction, its atoms are relaxed, and the elastic constants are read from the stresses, in the ground state's own method and magnetic order. The moduli are Hill's means for a dense polycrystal at 0 K. They say how a perfect crystal gives at first, and nothing of when it yields or breaks. Our DFT code, VASP or ABINIT gives the forces and stresses, and our own scripts fit the constants to them. Outside our DFT code they also relax the atoms, and they correct VASP's stress for its cutoff."}, "notes": ["Our DFT code strained the relaxed crystal, in r²SCAN+D4."], "caution": "Some of these results are doubtful; see the notes after them.", "values": {"bulk_modulus_in_GPa": 32, "shear_modulus_in_GPa": 13, "Young's_modulus_in_GPa": 35}, "structure": {"cell": {"a": 3.463, "b": 5.378, "c": 5.491}, "sites": [["Na", "2a", 0, 0, 0], ["N", "2a", 0, 0, 0.4638], ["O", "4d", 0, 0.1963, 0.588]], "relaxed_in": "r²SCAN+D4", "starting_structure": "a measured one from the Crystallography Open Database"}, "notes_on_the_results": {"notes": ["Elastic constants in GPa (atoms relaxed under strains of about 1%, x along a and y in the plane of a and b): C₁₁ = 38.9, C₁₂ = 26.3, C₁₃ = 11.6, C₂₂ = 82.7, C₂₃ = 15.0, C₃₃ = 74.9, C₄₄ = 15.7, C₅₅ = 5.1, C₆₆ = 10.0.", "A polycrystal, by Hill's mean: bulk modulus 31.7 GPa, shear modulus 13.2 GPa, Young's modulus 34.9 GPa, Poisson's ratio 0.32. The crystal is so anisotropic that the mean is only a rough guide, since Reuss's and Voigt's bounds put the shear modulus between 10.8 and 15.7 GPa.", "A scan of these strained cells with the program dftd4 found no sharp step in D4."]}, "run_times": {"this_calculation": ["Our DFT code, r²SCAN+D4 relaxation in a fixed cell for the elastic constants, 7 runs (4 atoms, 384 k-points): from 7 s (1 step) to 31 s (6 steps) on 4 vCPUs, summing to 2.4 min.", "dftd4, D4 dispersion coefficients under strain (4 atoms): 1 s on 4 vCPUs (Intel Xeon).", "Together these used 9.7 vCPU-minutes."]}}